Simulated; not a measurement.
{"formula": "Nb2PtSe2S4", "space_group": "C2/m", "property": "optical response and colour of a metal", "method": {"name": "r²SCAN+rVV10", "program": "dft", "known_error": "In our tests on 21 metals, its reflectance near 633 nm missed the measured one by 4 percentage points in the median, but by 19 to 28 in copper, TiN and AuAl₂, and in an earlier test by 38 in VN."}, "notes": ["The spectrum is that of independent particles, without local fields or spin–orbit coupling. The free electrons' damping isn't calculated, but taken as 0.1 eV. The transitions between bands are smeared by 0.1 eV, and their lifetimes, which would smooth peaks and dips, are left out.", "A reflectance is a flat surface's at normal incidence, and the colour is that of its mirror reflection in daylight. They and ε are means over polarisations. The film is free-standing and has that mean ε, and the sunlight is AM1.5G. The sphere is far smaller than the wavelength, and a value for a range is a mean over photon energy.", "Local fields would change ε most for light polarised perpendicular to its layers.", "The lowest plasmon is taken as the first energy at which ε₁ rises through zero with an ε₂ under 2, or under 5 if that zero is sharp. The strongest peak of energy loss can lie far higher. Over 8 eV ε₁ often grazes zero, so the plasmon can be many eV wide, and another zero could have counted. Its energy hasn't been tested against measurement."], "structure": {"cell": {"a": 12.254, "b": 3.311, "c": 9.965, "beta": 115.24}, "sites": [["Pt", "2a", 0, 0, 0], ["Nb", "4i", 0.3196, 0, 0.7078], ["Se", "4i", 0.0017, 0, 0.2472], ["S", "4i", 0.2093, 0, 0.1247], ["S", "4i", 0.3322, 0, 0.4532]], "relaxed_in": "r²SCAN+rVV10", "starting_structure": "a calculated one from the Open Quantum Materials Database"}, "values": {"unscreened_plasma_energy_of_free_electrons_eV": 2.31, "least_unscreened_plasma_energy_over_polarisations_eV": 0.33, "polarisation_of_plasmon_and_onset": "in the direction in which the crystal conducts best", "lowest_plasmon_eV": 21.67, "interband_onset_eV": null, "reflectance_percent": {"450 nm": 36, "550 nm": 35, "633 nm": 33, "650 nm": 33}, "permittivity_at_633_nm": {"ε1": 12, "ε2": 5.6}, "interband_ε2": {"0.5 eV": 5.4, "0.75 eV": 3.5, "1 eV": 2.6, "1.25 eV": 3.5, "1.5 eV": 5.5, "2 eV": 5.8, "3 eV": 9.9, "5 eV": 12}, "colour_CIELAB": {"L*": 66, "a*": -1, "b*": -2, "C*": 2}, "sunlight_absorbed_by_an_opaque_piece_percent": 65, "daylight_through_a_10_nm_film_percent": 43, "width_of_hyperbolic_range_eV": 0.62, "absorption_of_a_small_sphere_in_water_um2_per_um3": {"400 to 700 nm": 7.2, "700 to 1350 nm": 5.0}, "mean_interband_ε2_from_800_to_2500_nm": 3.8}, "ground_state": {"method": "r²SCAN+rVV10", "program": "dft", "energy_above_hull_meV_per_atom": 30, "magnetic_order": "none"}, "notes_on_the_results": {"notes": ["The free electrons' plasma energy is 2.31 eV (3.8 along b, 1.2 at 37° from c and 0.3 at 12° from a). The plasmon is given for light polarised in the direction in which the crystal conducts best. That polarisation's ε₁ first rises through zero at 1.21 eV, but with an ε₂ of 4.8 that is too damped to count as a plasmon. With such a loss a zero counts only if its width is under a fifth of its energy, and this one's width is 0.44 eV. The lowest zero that is sharp, or has little loss, is the plasmon at 21.67 eV.", "Up to 8 eV, the mean ε₂ of the transitions between bands has a local peak of 13 at 4.4 eV. For light polarised in the direction in which the crystal conducts best, the ε₂ of the transitions between bands is already over 1 at 0.3 eV, the lowest energy that is looked at, so no onset is given. A clear window, in which it stays under 1 just above the plasmon, is looked for only where the plasmon lies under 5 eV.", "At 633 nm, depending on the polarisation, the reflectance runs from 30 to 39%, a contrast of 9 points.", "Between 0.5 and 5 eV, a small sphere of it in water absorbs with its most prominent peak at 1.12 eV, where its cross-section for each volume is 7.4 μm² per μm³ and ε is −2.0 + 5.3i for the polarisation that absorbs most. By 5 eV that cross-section has risen further, to 38. The sphere's plasmon needs ε₁ near −3.5 and a small ε₂.", "From 0.3 eV, the lowest energy that is looked at, to 0.92 eV the crystal is hyperbolic: ε₁ is negative for one polarisation and positive for another, and in both larger in size than ε₂. The loss matters least at 0.41 eV, where ε is −71 + 34i along b and 9.5 + 1.2i at 11° from a. Its upper end is set by the negative ε₁, and just beyond it ε is −7.7 + 7.8i along b."]}, "run_times": {"this_property": ["r²SCAN+rVV10 single point with independent-particle optics (9 atoms, 400 k-points, 68 empty bands): 4.8 min on 16 vCPUs (AMD EPYC)."]}}